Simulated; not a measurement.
{"formula": "Al4C2SeS", "space_group": "I-4", "property": "piezoelectric response", "method": {"name": "r²SCAN, from the Berry phases and stresses of strained cells, the Born charges and the vibrations at Γ, at 0 K", "program": "dft", "known_error": "In our tests of r²SCAN on three crystals like wurtzite, d₃₃ was 2 to 20% from the measured one, and a soft crystal's coefficients, or those whose electrons' and atoms' parts largely cancel, can be much further off."}, "notes": ["The coefficients are the independent ones of one domain, in Voigt's notation, with x along a and y in the plane of a and b. e is for a held strain, and d for a free crystal.", "The remaining notes are on the crystal's structure and ground state.", "The gap in r²SCAN is typically 20 to 30% too narrow, by our tests."], "caution": "Some of these results are doubtful; see the notes after them.", "structure": {"cell": {"a": 5.099, "c": 9.741}, "sites": [["Al", "8g", 0.1685, 0.2448, 0.1273], ["C", "2a", 0, 0, 0], ["C", "2c", 0, 0.5, 0.25], ["Se", "2b", 0, 0, 0.5], ["S", "2d", 0, 0.5, 0.75]], "relaxed_in": "r²SCAN", "starting_structure": "a calculated one from the Open Quantum Materials Database"}, "values": {"largest_longitudinal_e_C_per_m2": 0.14, "largest_longitudinal_d_pC_per_N": 0.8, "largest_shear_d_pC_per_N": 2.4, "size_of_hydrostatic_d_pC_per_N": 0.0, "largest_longitudinal_g_mV_m_per_N": 8.3, "largest_thickness_coupling_k2_percent": 0.1, "largest_shear_thickness_coupling_k2_percent": 0.2, "largest_clamped_film_e31f_C_per_m2": 0.2, "largest_harvesting_figure_GPa": 0.5, "e_C_per_m2": {"e14": 0.08, "e15": -0.02, "e31": -0.04, "e36": 0.2}, "d_pC_per_N": {"d14": 0.8, "d15": -0.2, "d31": -0.4, "d36": 2.3}, "elastic_constants_GPa": {"C11": 180, "C12": 78.4, "C13": 87.4, "C33": 171, "C44": 99.8, "C66": 86.7, "C16": 0.2}}, "ground_state": {"method": "r²SCAN", "program": "dft", "energy_above_hull_meV_per_atom": 7, "magnetic_order": "none"}, "notes_on_the_results": {"notes": ["The longitudinal e is largest in size along (x, y, z) = (0.51, 0.64, 0.58), at +0.14 C/m². Of that, +0.82 comes from the electrons with the atoms held, and −0.68 from the atoms' shifts.", "A plate's most nearly longitudinal thickness vibration has a coupling k² of up to 0.1%, with the plate's normal along (x, y, z) = (0.48, 0.63, 0.60). Along it, the static permittivity with the cell held is 10.3, and the stiffness against stretching is 242 GPa. A shear thickness vibration's k² is up to 0.2%, with the normal along (x, y, z) = (−0.09, 0.70, 0.71).", "In a film that its substrate holds in the plane, the transverse coefficient e₃₁,f, which is the charge on its faces for a stretch in the plane, is up to 0.20 C/m² in size, with the film's normal along c. The harvesting figure e₃₁,f²/ε is up to 0.5 GPa, with the normal along c, where the film's relative permittivity is 9.1.", "In size, the largest longitudinal d is 0.8 pC/N, along (x, y, z) = (0.48, 0.66, 0.58). The largest voltage coefficient g of a plate with electrodes on its faces, which is d over the free crystal's permittivity, both along its normal, is 8.3 mV m/N, along (x, y, z) = (0.47, 0.64, 0.60). The largest shear coefficient of any cut is 2.4 pC/N in size, with the field along c, and the shear in the plane normal to the field. The crystal isn't polar, so an equal pressure on all sides gives no polarisation.", "The electrons' and the atoms' parts largely cancel, so e and the figures that follow from it are rough."]}, "run_times": {"this_property": ["r²SCAN DFPT Γ-point phonons, permittivity and Born charges with their ground state (8 atoms, 128 k-points, 128-point k-mesh for the field's response in a reduced basis): 80 s on 16 vCPUs (AMD EPYC).", "r²SCAN single point with Berry-phase polarisation, 3 runs (8 atoms, 7×7×7 k-mesh): 12 to 17 s each on 4 vCPUs (AMD EPYC), summing to 45 s.", "r²SCAN single point with Berry-phase polarisation, 2 runs (8 atoms, 7×7×7 k-mesh): 14 s each on 16 vCPUs (Intel Xeon).", "Together these used 32 vCPU-minutes."]}}